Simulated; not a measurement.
{"material": "A free film of cubic (fluorite, Fm-3m) CeO2 with (111) faces, 5 layers of cations thick, at its crystal's own lattice, with 3 × (NH3 taken up) on each face of the cell", "series": ["A free film of cubic (fluorite, Fm-3m) CeO2 with (111) faces, 5 layers of cations thick, at its crystal's own lattice, with both faces ended alike. What changes is the ending.", "A free film of cubic (fluorite, Fm-3m) CeO2 with (111) faces, 5 layers of cations thick, at its crystal's own lattice, with n × (NH3 taken up) on each face of the cell. What changes is the number n."], "method": "Plane-wave PAW DFT in VASP 6.6.1, with static nuclei and a 600 eV cutoff, on a neutral periodic film of Ce20O40H18N6 with 14 Å of vacuum and a dipole correction. It was cut from the crystal's r²SCAN+rVV10 structure (indexed on a cell of 5.427, 5.427 and 5.427 Å at 90.0°, 90.0° and 90.0°), with a face of 7.675 × 7.675 Å at 60.0°. Energies are on a 1×2 k-mesh that is shifted off Γ. Levels are on a 2×2 one with Γ, which can miss a band's edge, and so are HSE06's energies, as differences from r²SCAN+rVV10's. One-shot HSE06 is HSE06's energy and levels on r²SCAN+rVV10's orbitals, without self-consistency. There is no vibrational energy, substrate or electrode. The learned potential PET-MAD, with an electrostatic term of ours, relaxed 723 arrangements of a face on 1 cut of the crystal, with the inside held, and then 46 whole films. With its steps, r²SCAN+rVV10 relaxed 3 structures, and this is the lowest that keeps the phase. The others ended +0.07 and +0.09 eV from it. No larger cell was searched, and no other phase unless the film fell into it. Every atom was free, with no symmetry. The other functionals' values are single points on that structure and on its crystal's. By our own marks, a film keeps its phase if at most a twentieth of its middle layers' bonds break, as few are new, and as vectors they lie within 0.35 Å of the crystal's on average. A bond that moves by over 1.2 Å counts as broken.", "known_errors": ["r²SCAN+rVV10's adsorption energies of water, with no vibrations, against 10 heats measured on oxides' powders: 39% off on average (our mark is 25%), and 10 are too large in size; the changes between them are 59% off (mark 50%), and 26 of 33 go the right way. This missed our marks.", "r²SCAN+rVV10's adsorption energies of water and ammonia, with no vibrations, against 6 from thermal desorption off single faces of TiO2 and MgO: 24% off on average (our mark is 25%), and 5 are too large in size; the changes between them are 40% off (mark 50%), and 6 of 6 go the right way. This met our marks.", "r²SCAN+rVV10's surface energies with water, against 7 measured on powders: 62% off on average (our mark is 25%), and 0 are too large in size; the changes between them are 92% off (mark 50%), and 13 of 17 go the right way. This missed our marks.", "The crystals' ionisation energies in HSE06, one-shot or self-consistent, against 9 from photoemission on oxides and GaN: 7% off on average (our mark is 10%), and 3 are too large in size; the changes between them are 71% off (mark 50%), and 24 of 27 go the right way. This missed our marks.", "A search with twice the effort, from another seed, found a lower form, by over 0.02 J/m², in 3 of 34 films with an ending or moved ions that keep their phase. The largest gain was 0.09 J/m², or 8% of their mean surface energy.", "The records give the forms so found, but a film with no such start may have missed as much.", "With hydrogen on the faces, the levels depend on which of several nearly tied arrangements is lowest. In 33 of our first 94 watered films with several forms, those within 0.1 eV of each other differed by over 0.5 eV in the vacuum's step, and by up to 1.9 eV, or 30% of an ionisation energy.", "In PBEsol, Quantum ESPRESSO's energies for each area differ from VASP's by 1.1% on average, in 82 of our bare films.", "On average over the 20 of our bare CeO2 films that had both, one-shot HSE06 differs from self-consistent HSE06 by 1.1% in the energy for each area, -0.05 eV (-0.7%) in the ionisation energy and +1.02 eV (+32.1%) in the gap."], "doubts": ["Some of these results are doubtful; see the notes after them."], "thickness_at_the_crystal's_density_nm": 1.57, "r²SCAN+rVV10_phase": "Of the 64 bonds that its middle has as cut, it has broken 0, and it has made 0 new. As vectors they lie 0.01 Å from the crystal's. The coordination there is 8.0. So it keeps its phase.", "energies": {"about": "The film's energy over that of its crystal and the gases, for the area of its two faces, so it's their mean. The cell takes up 6 NH3, as free molecules at 0 K.", "surface_energy_J_per_m2": {"r²SCAN+rVV10": 0.462, "r²SCAN": 0.38, "PBEsol": 0.358, "LDA": 0.296, "one-shot HSE06": 0.445, "spread_as_percent_of_the_main_value": 36}, "the_compound's_usual_phase": "cubic (fluorite, Fm-3m)", "the_film's_energy_over_that_phase's_crystal_and_the_gases_meV_per_cation": {"r²SCAN+rVV10": 147.0, "r²SCAN": 120.9, "PBEsol": 113.9, "LDA": 94.2, "one-shot HSE06": 141.7}, "coverage": "5.88 × (NH3 taken up) per nm²", "energy_of_the_change_from_the_bare_film_eV": {"for": "each (NH3 taken up)", "r²SCAN+rVV10": -0.63, "r²SCAN": -0.491, "PBEsol": -0.498, "LDA": -0.768, "one-shot HSE06": -0.38, "methods_agree_on_the_sign": "yes"}}, "r²SCAN+rVV10_stress": {"about": "The film's stress beyond its crystal's, as the mean of its two faces. It's positive where a face would shrink, and x is along the cell's first axis.", "surface_stress_N_per_m": {"xx": 2.92, "yy": 3.03, "xy": 0.03}}, "levels_eV": {"the_top's_vacuum_over_the_bottom's": {"r²SCAN+rVV10": -0.01, "r²SCAN": -0.01, "PBEsol": -0.01, "LDA": 0.0}, "about_the_edges": "Against the vacuum beside each face. The film's own edges are its last filled and first empty levels, wherever in the film they lie. The crystal's edges are those of the bulk, placed by the mean potential at the middle layers' cations, so they leave out surface states and confinement.", "the_film's_own_edges": {"r²SCAN+rVV10": {"top": {"ionisation_energy": 5.14, "electron_affinity": 3.02}, "bottom": {"ionisation_energy": 5.15, "electron_affinity": 3.03}, "gap": 2.12}, "one-shot HSE06": {"top": {"ionisation_energy": 5.7, "electron_affinity": 1.31}, "bottom": {"ionisation_energy": 5.71, "electron_affinity": 1.31}, "gap": 4.39}}, "the_crystal's_edges": {"r²SCAN+rVV10": {"top": {"ionisation_energy": 5.22, "electron_affinity": 3.04}, "bottom": {"ionisation_energy": 5.22, "electron_affinity": 3.05}, "gap": 2.18}, "one-shot HSE06": {"top": {"ionisation_energy": 5.77, "electron_affinity": 1.33}, "bottom": {"ionisation_energy": 5.78, "electron_affinity": 1.34}, "gap": 4.44}}, "change_in_the_crystal's_ionisation_energy_from_the_bare_film_as_the_faces'_mean": {"r²SCAN+rVV10": -1.45, "one-shot HSE06": -1.43, "methods_agree_on_the_sign": "yes"}}, "r²SCAN+rVV10_structure": {"about": "Coordinations are Hoppe's effective ones, with their weighted bond lengths. An anion's charge is Bader's, with its hydrogens'. A face's anions are those down to 1.2 Å under its outer layer of cations.", "space_group_within_0.05_A": "P1", "its_cut_leaves_two_like_faces": true, "the_crystal": {"coordination": 8.0, "bond_A": 2.35, "bader_charge_e": 2.39, "anions": ["8 O on 4 cations at 2.35 Å, -1.19 e"]}, "layers_of_cations_from_the_top": {"coordination": [7.3, 8.0, 8.0, 8.0, 7.3], "bond_A": [2.356, 2.349, 2.35, 2.349, 2.356], "bader_charge_e": [2.37, 2.39, 2.39, 2.39, 2.37]}, "spacings_between_them_A": [3.122, 3.135, 3.135, 3.122], "their_changes_from_the_crystal's_percent": [-0.4, 0.1, 0.1, -0.4], "each_face's_anions_and_any_foreign_ones_inside": {"top": ["1 NH3 on 0 cations, -0.01 e", "2 NH3 on 1 cation at 2.70 Å, +0.04 e", "4 O on 3 cations at 2.35 Å, -1.20 e", "4 O on 4 cations at 2.35 Å, -1.18 e"], "bottom": ["1 NH3 on 0 cations, -0.01 e", "2 NH3 on 1 cation at 2.70 Å, +0.04 e", "4 O on 3 cations at 2.35 Å, -1.20 e", "4 O on 4 cations at 2.35 Å, -1.18 e"]}, "cell_A": [[7.675, 0.0, 0.0], [3.837, 6.646, 0.0], [0.0, 0.0, 33.8]], "fractional_positions": {"H": "0.8329 0.3379 0.7934; 0.7995 0.7568 0.7841; 0.4528 0.7548 0.7799; 0.8508 0.9427 0.7793; 0.2443 0.9759 0.7742; 0.2348 0.7670 0.7721; 0.6403 0.9653 0.7609; 0.6599 0.4619 0.7594; 0.8719 0.4688 0.7592; 0.5265 0.3404 0.2407; 0.5338 0.1213 0.2404; 0.0311 0.6031 0.2392; 0.2272 0.0014 0.2278; 0.0193 0.2207 0.2256; 0.0506 0.7927 0.2206; 0.2412 0.2063 0.2201; 0.2383 0.5563 0.2157; 0.6582 0.1705 0.2066", "N": "0.7655 0.4667 0.7773; 0.7889 0.8679 0.7662; 0.3193 0.8305 0.7653; 0.1646 0.1494 0.2346; 0.1271 0.6559 0.2337; 0.5292 0.2317 0.2226", "O": "0.5042 0.4836 0.7086; 0.0057 0.4879 0.7086; 0.4897 0.0071 0.7081; 0.9949 0.0036 0.7077; 0.6656 0.6639 0.6631; 0.1658 0.6646 0.6626; 0.6685 0.1571 0.6608; 0.1660 0.1597 0.6606; 0.8350 0.8248 0.6162; 0.3323 0.3300 0.6161; 0.8314 0.3301 0.6161; 0.3350 0.8260 0.6161; 0.9996 0.9951 0.5696; 0.5001 0.9950 0.5696; 0.0002 0.4938 0.5694; 0.5003 0.4939 0.5694; 0.1665 0.6618 0.5233; 0.6661 0.6620 0.5232; 0.1674 0.1602 0.5231; 0.6669 0.1605 0.5230; 0.8341 0.3276 0.4769; 0.8343 0.8272 0.4768; 0.3326 0.3284 0.4767; 0.3328 0.8278 0.4766; 0.5006 0.9941 0.4305; 0.5010 0.4938 0.4305; 0.9995 0.4949 0.4303; 0.9995 0.9948 0.4302; 0.1687 0.1609 0.3838; 0.6644 0.1613 0.3838; 0.6646 0.6623 0.3837; 0.1697 0.6597 0.3837; 0.8348 0.3255 0.3393; 0.8376 0.8254 0.3391; 0.3299 0.8302 0.3373; 0.3306 0.3295 0.3368; 0.9911 0.9982 0.2921; 0.9875 0.4965 0.2918; 0.5067 0.4936 0.2913; 0.5108 0.9877 0.2913", "Ce": "0.3329 0.8302 0.6862; 0.8361 0.8270 0.6861; 0.3331 0.3277 0.6841; 0.8339 0.3248 0.6838; 0.6661 0.6622 0.5929; 0.1666 0.6620 0.5928; 0.6668 0.1601 0.5925; 0.1672 0.1604 0.5925; 0.0001 0.4945 0.5001; 0.4999 0.4946 0.5000; 0.0003 0.9942 0.4999; 0.5001 0.9944 0.4997; 0.8341 0.3275 0.4074; 0.8346 0.8268 0.4073; 0.3326 0.8284 0.4070; 0.3323 0.3284 0.4070; 0.6699 0.1584 0.3161; 0.6669 0.6608 0.3158; 0.1678 0.6628 0.3137; 0.1643 0.1630 0.3137"}}, "notes_on_the_results": {"doubts": ["Some of its molecules are on no cation, and can turn at little cost, so its levels and the vacuum's step are those of just one of many nearly tied arrangements."]}, "run_times": ["a crystal's r²SCAN+rVV10 relaxation in VASP, with steps from PET-MAD (12 atoms): 352 s on 16 vCPUs (AMD EPYC).", "a search of the faces with the learned potential PET-MAD, 5 runs (60 to 84 atoms): 250 to 1,098 s each on 16 vCPUs (AMD EPYC, Intel Xeon).", "a film's r²SCAN+rVV10 relaxation in VASP, with steps from PET-MAD (60 atoms): 969 s on 16 vCPUs (AMD EPYC).", "a film's r²SCAN+rVV10 relaxation in VASP, with steps from PET-MAD, 7 runs (84 atoms): 549 to 2,350 s each on 32 vCPUs (AMD EPYC, Intel Xeon).", "relaxations with the learned potential PET-MAD, 3 runs (60 to 84 atoms): 48 to 113 s each on 8 vCPUs (AMD EPYC, Intel Xeon).", "a film's single points in VASP, in r²SCAN+rVV10, r²SCAN, PBEsol and the LDA, with Bader's charges by critic2 (84 atoms): 1,624 s on 32 vCPUs (Intel Xeon).", "a film's one-shot HSE06 single point in VASP, after one in r²SCAN+rVV10 (84 atoms): 1,580 s on 32 vCPUs (AMD EPYC).", "a crystal's single points in VASP, in r²SCAN+rVV10, r²SCAN, PBEsol and the LDA, with Bader's charges by critic2 (12 atoms): 293 s on 8 vCPUs (AMD EPYC).", "a crystal's one-shot HSE06 single point in VASP, after one in r²SCAN+rVV10, 2 runs (12 atoms): 158 to 284 s each on 8 vCPUs (AMD EPYC).", "a crystal's single points in VASP, in r²SCAN+rVV10, r²SCAN, PBEsol and the LDA, with Bader's charges by critic2 (12 atoms): 230 s on 16 vCPUs (AMD EPYC).", "a film's single points in VASP, in r²SCAN+rVV10, r²SCAN, PBEsol and the LDA, with Bader's charges by critic2 (60 atoms): 1,842 s on 16 vCPUs (Intel Xeon).", "a film's one-shot HSE06 single point in VASP, after one in r²SCAN+rVV10 (60 atoms): 2,303 s on 16 vCPUs (Intel Xeon).", "a molecule's r²SCAN+rVV10 relaxation in VASP, and its single points in the other functionals (4 atoms): 344 s on 16 vCPUs (Intel Xeon)."]}